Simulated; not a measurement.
{"formula": "BaLaMg17", "space_group": "R3m", "property": "relaxed structure and formation energy", "method": {"name": "r²SCAN", "program": "dft", "known_error": "On alloys and other crystals with few anions or none in our tests, it missed measured formation enthalpies by 0.05 eV per atom and volumes by 1.5% on average. Its competing phases and elements may have used any of our builds. Put on one zero, their energies agreed within 0.13 meV per atom in nine of ten, but about one magnetic run in fifty ended in another state."}, "notes": ["A learned potential took the relaxation's first steps, and DFT finished it. No distortion of lower symmetry was looked for, except any that an order of spins or orbitals brings, so the crystal may be unstable against one.", "The hull is built from a list of measured and predicted phases of these elements, in the same method. Most of those were relaxed by a learned potential and then loosely by DFT, which in a few left the potential's cell as it was.", "The states at the Fermi level are averaged over about 0.1 eV.", "A label such as Mg1 counts that element's sites, in the structure's order.", "The formation energy is relative to bcc Ba, double hcp La and hcp Mg.", "Our list of phases has no other structure of this formula, so none was compared."], "values": {"formation_energy_eV_per_atom": -0.078, "energy_above_hull_meV_per_atom": 3, "cohesive_energy_eV_per_atom": 1.92, "band_gap_eV": 0.0, "states_at_fermi_level_per_eV_per_atom": 0.48, "unenhanced_sommerfeld_coefficient_mJ_per_K2_per_mol_of_atoms": 1.14, "density_g_per_cm3": 2.35, "volume_Å3_per_atom": 25.63, "magnetic_order": "none", "dimensions_of_bonding": 3, "is_polar": true, "nearest_neighbours_Å": {"Mg–Mg": 3.0, "La–Mg": 3.58, "Ba–Mg": 3.72}, "neighbours": {"Ba": "19 Mg at 3.72 to 4.03 Å", "La": "19 Mg at 3.58 to 4.12 Å", "Mg1": "13 Mg at 3.02 to 3.45 Å and 1 La at 3.58 Å", "Mg2": "13 Mg at 3.02 to 3.43 Å and 1 Ba at 3.72 Å", "Mg3": "10 Mg at 3.00 to 3.22 Å, 1 La at 3.94 Å and 1 Ba at 4.03 Å [icosahedron]", "Mg4": "9 Mg at 3.01 to 3.25 Å, 1 Ba at 3.80 Å and 2 La at 3.82 and 4.12 Å", "Mg5": "9 Mg at 3.03 to 3.35 Å, 1 La at 3.78 Å and 2 Ba at 3.92 and 4.02 Å [distorted icosahedron]", "Mg6": "10 Mg at 3.00 to 3.45 Å, 1 La at 3.69 Å and 1 Ba at 3.72 Å [distorted icosahedron]"}, "lowest_mixture_of_other_formulas": [{"formula": "Ba2Mg17", "space_group": "R-3m", "share_of_atoms": 0.5, "formation_energy_eV_per_atom": -0.068, "structure_is_from": "the Materials Project"}, {"formula": "La2Mg17", "space_group": "P6_3/mmc", "share_of_atoms": 0.5, "formation_energy_eV_per_atom": -0.093, "structure_is_from": "the Materials Project"}], "energy_above_that_mixture_meV_per_atom": 3}, "structure": {"cell": {"a": 10.468, "c": 15.395}, "sites": [["Ba", "3a", 0, 0, 0.0008], ["La", "3a", 0, 0, 0.3303], ["Mg", "3a", 0, 0, 0.563], ["Mg", "3a", 0, 0, 0.7592], ["Mg", "9b", 0.1658, 0.8342, 0.4955], ["Mg", "9b", 0.1673, 0.8327, 0.1495], ["Mg", "9b", 0.1702, 0.8298, 0.844], ["Mg", "18c", 0.0392, 0.3702, 0.3296]], "relaxed_in": "r²SCAN", "before_relaxation": {"source": "a calculated one from the Alexandria database", "space_group": "R3m", "cell": {"a": 10.484, "c": 15.424}, "sites": [["Ba", "3a", 0, 0, 0], ["La", "3a", 0, 0, 0.3311], ["Mg", "3a", 0, 0, 0.563], ["Mg", "3a", 0, 0, 0.7598], ["Mg", "9b", 0.166, 0.834, 0.4956], ["Mg", "9b", 0.1669, 0.8331, 0.1485], ["Mg", "9b", 0.1711, 0.8289, 0.8444], ["Mg", "18c", 0.0389, 0.3696, 0.3295]]}}, "notes_on_the_results": {"notes": ["The relaxed crystal is itself among the listed phases, one from Alexandria.", "No moments survive from a start with parallel spins."]}, "run_times": {"relaxation_and_ground_state": ["The learned potential PET-MAD, first guess at the structure, which DFT may not use (19 atoms): 10 s on 4 vCPUs (Intel Xeon).", "r²SCAN single point, 2 runs (19 atoms): 12 s (80 k-points, light settings) and 26 s (3×3×3 k-mesh, spin-polarised) on 4 vCPUs (AMD EPYC).", "r²SCAN single point, 2 runs (19 atoms): 15 s (80 k-points, spin-polarised, light settings) and 19 s (200 k-points) on 16 vCPUs (AMD EPYC).", "r²SCAN relaxation (19 atoms, 108 k-points, 4 steps): 19 s on 16 vCPUs (AMD EPYC).", "r²SCAN single point with band energies (19 atoms, 108 k-points, bands at 69 k-points): 25 s on 16 vCPUs (AMD EPYC).", "Together these used 24 vCPU-minutes."]}}